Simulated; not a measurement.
{"formula": "RbVOBr4", "space_group": "C2", "property": "band gap", "method": {"name": "HSE06, without phonons or spin–orbit coupling, but for the values that name the coupling", "program": "dft", "known_error": "We have no test on such crystals, and in our tests on other compounds of early transition metals HSE06 was usually wider than the measured gap, mostly an edge of absorption, by 0.4 to 1.0 eV."}, "notes": ["HSE06's band edges were sought on its k-mesh, at points where the ground state's bands lie at or near their edges, and where its own levels pointed to a narrower gap. So a place that symmetry doesn't fix is usually taken from those bands, and is only rough.", "Coordinates of k are in the reciprocal axes of the conventional cell."], "caution": "The crystal's structure or ground state is in some doubt; see the notes after the results.", "structure": {"cell": {"a": 12.312, "b": 4.419, "c": 7.472, "beta": 108.79}, "sites": [["Rb", "2a", 0, 0, 0], ["V", "2b", 0, 0.3951, 0.5], ["O", "2b", 0, 0.0402, 0.5], ["Br", "4c", 0.1412, 0.5062, 0.3473], ["Br", "4c", 0.1503, 0.5016, 0.8026]], "relaxed_in": "r²SCAN+rVV10", "starting_structure": "a calculated one from the Alexandria database"}, "values": {"band_gap_eV": 1.95, "gap_type": "indirect, but nearly direct", "valence_top_at": "near k = (0.78, 0.06, −0.06)", "conduction_bottom_at": "Γ", "least_direct_gap_eV": 1.97, "least_direct_gap_at": "near k = (0.66, 0, 0)", "band_gap_with_spin_orbit_eV": 1.92}, "ground_state": {"method": "r²SCAN+rVV10", "program": "dft", "energy_above_hull_meV_per_atom": 24, "band_gap_eV": 1.01, "magnetic_order": "none"}, "notes_on_the_results": {"notes": ["The gap with spin–orbit coupling is HSE06's, less the 0.03 eV that the coupling takes from the gap in r²SCAN on this structure.", "The remaining notes are on the crystal's structure and ground state.", "The crystal's strongest bonds, judged by their lengths, formed layers before its relaxation, and now form a three-dimensional network."]}, "run_times": {"this_property": ["HSE06 single point with band energies (7 atoms, 72 k-points, bands at 5 k-points): 14 s on 16 vCPUs (AMD EPYC).", "r²SCAN single point, 2 runs (7 atoms): 7 s (50 k-points) and 17 s (225 k-points) on 4 vCPUs.", "r²SCAN single point with band energies, 2 runs (7 atoms, 50 k-points): 18 s (bands at 87 k-points) and 22 s (bands at 30 k-points) on 4 vCPUs (Intel Xeon).", "r²SCAN+SOC single point with band energies (7 atoms, 50 k-points, with a search for the band edges over many further k-points): 18 s on 16 vCPUs (AMD EPYC).", "Together these used 13 vCPU-minutes.", "Of these, the runs added for a study of the band edges with spin–orbit coupling (methods run: r²SCAN, r²SCAN+SOC) used 9.1 vCPU-minutes.", "A calculation may also rest on runs that weren't added for it."]}}